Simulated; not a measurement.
{"property": "capture of carriers at a defect's level", "host": "α-Al₂O₃", "formula": "Al2O3", "space_group": "R-3c", "defect": "Mg on a site of Al next to Mg on a site of Al", "symbol": "Mg_Al–Mg_Al", "level": "(-1/-2)", "series": ["Capture at the levels of Mg_Al–Mg_Al in α-Al₂O₃", "Capture at the (-1/-2) level of Mg_Al in α-Al₂O₃, alone and with a neighbouring defect"], "method": "Every value is calculated by DFT, and not measured, in our plane-wave PAW DFT code. Each is under its method's name: the screened hybrid HSE06; DD-r²SCAN, which is r²SCAN with a share of 1/ε∞ = 0.322 of unscreened exact exchange; the middle-range hybrid HISS; or plain r²SCAN, whose gap is too narrow. The cell has 190 sites, on r²SCAN's lattice, with one mean-value k-point and smooth cutoffs centred on 510 eV (HSE06 and HISS) and 540 eV (DD-r²SCAN and r²SCAN). Each charge's start came from a search of many sites, shapes and spins in r²SCAN and HSE06, on an earlier build. HSE06 relaxed those starts. To find two states that a downhill path joins, one charge's structure is then given the other charge and relaxed. Each method relaxed both states at those spins, and followed each along the line through the minima, with closed shells kept unpolarised. Lower electronic states were searched for at both minima's structures, and not at the other points. The points take a looser SCF tolerance than the default, which moved a test's energy by under 0.2 meV. Where the carrier leaves its orbital on the defect, the difference of the two curves is extended as a straight line. Levels have Kumagai and Oba's correction (Phys. Rev. B 89, 195205), and count from that method's own band edges. The ions beyond the cell are added, as a second vibration that a point charge displaces, to the relaxation energies, Huang–Rhys factors, light, barriers and cross-sections. Cross-sections follow Alkauskas, Yan and Van de Walle (Phys. Rev. B 90, 075202), on each method's anharmonic curves. All take HSE06's electron–phonon coupling with the bands within 26 meV of the edge, uncorrected for the cell's charge, and a point charge's Sommerfeld factor at HSE06's harmonic mean mass. That analysis is by our own code. There is no spin–orbit coupling, dispersion term, vibrational entropy or narrowing of the gap by vibrations.", "lab_check": {"result": "This kind missed most of the marks that were set before it was compared with measurements. Only its levels passed. The figures are HSE06's, mostly for Si, Ge and GaN, and no gate oxide or silicon nitride was checked.", "levels": "Passed in HSE06 and DD-r²SCAN, and missed in the other two. 55 of 57 were found, and missed by 0.13 eV on average (10% of the gap), and by up to 0.67. DD-r²SCAN's missed by 0.13, HISS's by 0.18 and r²SCAN's by 0.28. Differences within a host missed by 0.14 eV, which is 90% of their mean size, though those over 0.2 eV had the right sign in 93% of pairs. The only three in oxides (Ga₂O₃ and ZnO) were all about 0.4 eV too shallow (34 to 71% of their depth). HSE06's gaps of GaN and AlN are 8% too narrow, and the other hybrids' 5 to 16% too wide. Oxides' gaps may be further off.", "relaxation_energies": "Missed. 20 were too large by 0.17 eV on average (53% of the measured mean), as an offset and not a factor, and the other hybrids' were larger still. In GaN about 0.07 eV of that comes from how the measured ones are defined. Changes within a host were good to 28%, and those over 0.1 eV had the right sign in 96% of pairs. Ten phonon energies were 37% too low, largely as they leave out the ions beyond the cell.", "light": "Missed. All 16 energies were too low, by 0.45 eV on average (17%; DD-r²SCAN's missed by 12% and HISS's by 11%) and by up to 1.3 in ZnO, though changes over 0.2 eV within a host all had the right sign. Ten widths in GaN were within 11% on average, but their order was unreliable.", "cross_sections": "Missed badly. 30 of 44 got a value. The 16 that release under three times their relaxation energy were off by a median factor of 10, and by up to 10⁵. The other 14 were off by a median factor of about 6,000, and by up to 10¹⁰ or more, nearly all too low, as were all 7 at attractive centres.", "barriers": "Missed. The cross-sections' own had a value for only 11, which missed by 0.02 eV on average, or as much as their size. Of the 16 classical barriers on the curves, 8 were under 0.1 eV, and the rest were 0.12 to 2.3 eV. So a high barrier or a small cross-section here doesn't show that the real capture is slow."}, "known_error": "A random sample, of 69 levels of 25 defects, was repeated in HSE06 in a cell about twice as large, at one k-point. In gaps over 2 eV the levels moved by 0.3% of the gap on average, the relaxation energies by 1.5% of their mean and the barriers by 5% of theirs. In narrower gaps those were 1.3%, 7% and 27%, the last mostly in a few cases. Cross-sections typically moved under twofold, but at worst by over 10⁵ (in Ge). By the later, fuller set of those repeats, about one in nine distances between the minima, and one in seven Huang–Rhys factors, moved by 10% or more. Searching 26 crossings in all coordinates changed their barriers by about 20% of their mean, and lowered 5 by over 0.1 eV. In a small cell, VASP's HSE06 repeated 172 sums of the two relaxation energies to 0.3% of their mean in the wider gaps, and to 0.5% in the narrower. In one more it ended in another electronic state, and was 55% higher. A barrier that rests on an extended curve is rough. Searching 61 defects again, with three times the random moves, found a lower state at 7 of their 183 stable charges (4%).", "definitions": "Q is the mass-weighted distance along the straight line from the higher charge's minimum (x = 0) to the lower's (x = 1). A charge's relaxation energy is its energy at the other's structure above its own minimum. Its phonon energy is from the cell's curvature along Q about that minimum, and its Huang–Rhys factor counts the phonons in its relaxation. A barrier on the curves is the least classical energy at which the two states meet, with the carrier at its band's edge. Tunnelling or a crossing off the line can make a real activation energy far lower, and a repulsive centre's field adds to it. Marcus's is (released − λ)²/4λ, for the mean relaxation energy λ, where the two are within twofold. A capture is inverted if it releases more than the final charge's relaxation energy. Light's energies are vertical ones, between the level and that band's edge. They're given where they lie in the gap and both charges keep the carrier on the defect, and don't show that it glows. A width is at half height, for a Gaussian. It takes one vibration along the line for all those in the cell, and so is narrower than they would give wherever soft and stiff ones both take part. A cross-section is for direct capture by many phonons alone, into one final structure, and is the coefficient over √(3kT/m), with the density-of-states mass. It leaves out capture through excited or hydrogen-like states, other vibrations, Auger capture and light, so a real one can be far larger. The carrier is taken to be in its band, though many oxides trap holes by themselves. A host's atom between the sites, with an empty site beside it, has sometimes just swung aside by about 1 Å, with its bonds whole. A small v is a vacancy.", "notes_with_values_in_HSE06_unless_they_name_another_method": ["Some of these results are doubtful; see the notes after them."], "band_gap_eV": {"HSE06": 8.11, "DD-r²SCAN": 10.15, "HISS": 9.45, "r²SCAN": 7.15}, "level_above_valence_band_eV": {"HSE06": 1.34, "DD-r²SCAN": 2.39, "HISS": 1.85, "r²SCAN": 0.77}, "distance_between_the_minima_u½Å": {"HSE06": 1.49, "DD-r²SCAN": 1.62, "HISS": 1.62, "r²SCAN": 0.69}, "longest_move_of_an_atom_Å": {"HSE06": 0.14, "DD-r²SCAN": 0.16, "HISS": 0.16, "r²SCAN": 0.05}, "part_of_each_relaxation_energy_from_ions_beyond_the_cell_eV": 0.39, "states": [{"charge": -1, "net_spin_μB": 1, "structure_in_HSE06": "One Mg lies on a 6-fold site of Al, with 6 O at 1.91 to 2.29 Å. One Mg lies on a 6-fold site of Al, with 6 O at 1.95 to 2.06 Å. Those two atoms are 2.88 Å apart.", "relaxation_is_a_rough_one_from_an_extended_curve_in": "HSE06 and r²SCAN", "relaxation_energy_eV": {"HSE06": 1.06, "DD-r²SCAN": 1.47, "HISS": 1.45, "r²SCAN": 0.58}, "phonon_energy_meV": {"HSE06": 56, "DD-r²SCAN": 60, "HISS": 60, "r²SCAN": 55}, "Huang_Rhys_factor": {"HSE06": 15.0, "DD-r²SCAN": 22.0, "HISS": 21.0, "r²SCAN": 7.0}}, {"charge": -2, "net_spin_μB": 0, "structure_in_HSE06": "One Mg lies on a 6-fold site of Al, with 6 O at 1.93 to 2.13 Å. One Mg lies on a 6-fold site of Al, with 6 O at 1.93 to 2.13 Å. Those two atoms are 2.76 Å apart.", "relaxation_energy_eV": {"HSE06": 1.46, "DD-r²SCAN": 1.65, "HISS": 1.65, "r²SCAN": 0.67}, "phonon_energy_meV": {"HSE06": 65, "DD-r²SCAN": 66, "HISS": 66, "r²SCAN": 69}, "Huang_Rhys_factor": {"HSE06": 20.0, "DD-r²SCAN": 23.0, "HISS": 23.0, "r²SCAN": 7.6}}], "electron_capture": {"reaction": "Mg_Al–Mg_Al(-1) + e⁻ → Mg_Al–Mg_Al(-2)", "centre": "repulsive", "energy_released_eV": {"HSE06": 6.77, "DD-r²SCAN": 7.75, "HISS": 7.6, "r²SCAN": 6.38}, "barrier_on_the_curves_eV": {"HSE06": "over 2.5", "DD-r²SCAN": "over 2.5", "HISS": "over 2.5", "r²SCAN": "over 2.5"}, "Marcus's_barrier_eV": {"HSE06": "over 2.5", "DD-r²SCAN": "over 2.5", "HISS": "over 2.5", "r²SCAN": "over 2.5"}, "emitted_light_eV": {"HSE06": 5.32, "DD-r²SCAN": 6.11, "HISS": 5.94, "r²SCAN": 5.72}, "its_width_at_0_K_eV": {"HSE06": 0.8, "DD-r²SCAN": 0.82, "HISS": 0.82, "r²SCAN": 0.6}, "absorbed_light_that_frees_the_carrier_eV": {"DD-r²SCAN": 9.23, "HISS": 9.04}, "doubts_on_the_cross_section": "In HSE06 the capture releases over three times its relaxation energy, where one vibration gives far too little, and other routes usually take over.", "direct_multiphonon_cross_section_at_300_K_cm²": {"HSE06": "under 1e-24", "DD-r²SCAN": "under 1e-24", "HISS": "under 1e-24", "r²SCAN": "under 1e-24"}, "in_HSE06": {"coupling_eV_per_u½Å": 0.018, "coupling_taken_at": "Mg_Al–Mg_Al(-1)", "Sommerfeld_factor_at_300_K": 0.011}}, "hole_capture": {"reaction": "Mg_Al–Mg_Al(-2) + h⁺ → Mg_Al–Mg_Al(-1)", "centre": "attractive", "energy_released_eV": {"HSE06": 1.34, "DD-r²SCAN": 2.39, "HISS": 1.85, "r²SCAN": 0.77}, "barrier_rests_on_an_extended_curve_in": "HSE06, DD-r²SCAN, HISS and r²SCAN", "barrier_on_the_curves_eV": {"HSE06": 0.02, "HISS": 0.02, "r²SCAN": 0.02}, "Marcus's_barrier_eV": {"HSE06": 0.0, "DD-r²SCAN": 0.11, "HISS": 0.01, "r²SCAN": 0.01}, "emitted_light_eV": {"DD-r²SCAN": 0.92, "HISS": 0.4}, "its_width_at_0_K_eV": {"DD-r²SCAN": 0.7}, "absorbed_light_that_frees_the_carrier_eV": {"HSE06": 2.8, "DD-r²SCAN": 4.04, "HISS": 3.5, "r²SCAN": 1.43}, "doubts_on_the_cross_section": "A value over 2.0e-14 cm² passes what s-wave scattering allows at 300 K, so it only shows that the capture is very fast.", "direct_multiphonon_cross_section_at_300_K_cm²": {"HSE06": 9e-14, "DD-r²SCAN": 4.8e-15, "HISS": 8.6e-14, "r²SCAN": 2.9e-14}, "its_range_among_the_hybrids_in_decades": 1.3, "in_HSE06": {"coupling_eV_per_u½Å": 0.027, "coupling_taken_at": "Mg_Al–Mg_Al(-1)", "Sommerfeld_factor_at_300_K": 31.0, "coefficient_at_300_K_cm³_per_s": 7.2e-07, "cross_section_cm²": {"150 K": 1.8e-13, "450 K": 6.2e-14}, "its_activation_energy_near_300_K_eV": -0.02}}, "agreement_between_methods": {"the_level_lies": {"in the gap's lower half": "HSE06, DD-r²SCAN, HISS and r²SCAN"}, "the_lower_barrier_on_the_curves_is": {"the hole's": "HSE06, DD-r²SCAN, HISS and r²SCAN"}, "the_electron's_capture_is": {"inverted": "HSE06, DD-r²SCAN, HISS and r²SCAN"}, "the_hole's_capture_is": {"inverted": "HSE06, DD-r²SCAN, HISS and r²SCAN"}, "range_of_λ_among_the_hybrids_as_percent_of_its_mean": 21}, "atoms_in_HSE06": {"orbital_that_takes_the_carrier": "By Löwdin's projections at x = 0.5 and one k-point, which can make like atoms differ, it has 60% on O6 (mostly p), 11% on O11 (mostly p) and 7% on O10 (mostly p), and 4% on the half of the atoms that is furthest from the defect.", "bonds_and_near_distances_that_change_most_Å_from_-1_to_-2": ["O6–Mg1 2.289 → 2.052", "O12–Al2 1.862 → 1.970", "O6–Al1 1.947 → 1.845", "O6–Mg2 2.019 → 1.930", "O7–Mg2 2.042 → 2.128", "Al2–O6 1.834 → 1.766"], "columns": "atom | place at x = 0, in Å from the defect's middle | move to x = 1, in Å | moments at x = 0 and 1, in μB | Bader charges likewise", "nearest_atoms": ["Mg1 | -1.21 -0.71 -0.31 | 0.02 0.08 0.07 | 0.01 0.00 | 1.74 1.74", "Mg2 | 1.21 0.71 0.31 | -0.08 -0.01 0.07 | 0.01 0.00 | 1.74 1.74", "O1 | -2.01 -2.28 -1.05 | 0.02 0.03 0.01 | 0.00 0.00 | -1.72 -1.72", "O2 | 0.52 -0.56 -1.11 | 0.00 -0.01 -0.01 | 0.01 0.00 | -1.71 -1.71", "O3 | 2.16 -0.74 1.19 | 0.01 -0.01 0.00 | 0.00 0.00 | -1.72 -1.72", "O4 | -2.19 0.82 -1.01 | -0.04 0.00 -0.04 | 0.02 0.00 | -1.71 -1.72", "O5 | 1.93 2.31 1.18 | 0.00 0.00 0.01 | 0.01 0.00 | -1.71 -1.72", "O6 | -0.52 0.71 1.35 | -0.06 -0.08 -0.09 | 0.69 0.00 | -1.09 -1.71", "O7 | 2.71 0.72 -1.08 | -0.01 0.01 0.01 | 0.00 0.00 | -1.72 -1.72", "O8 | 0.42 2.04 -1.07 | 0.00 0.00 -0.01 | 0.00 0.00 | -1.72 -1.72", "O9 | -0.49 -1.94 1.21 | 0.01 -0.03 0.01 | 0.00 0.00 | -1.72 -1.72", "O10 | -2.69 -0.62 1.22 | -0.07 -0.04 -0.01 | 0.05 0.00 | -1.69 -1.72", "Al1 | -1.26 -0.68 2.49 | 0.02 0.04 -0.07 | 0.01 0.00 | 2.59 2.59", "Al2 | -1.28 2.21 2.07 | 0.06 -0.12 -0.06 | 0.01 0.00 | 2.58 2.58", "O11 | 0.23 2.09 3.30 | 0.01 0.03 0.05 | 0.11 0.00 | -1.64 -1.73", "O12 | -1.98 3.38 3.34 | 0.02 -0.01 -0.02 | 0.00 0.00 | -1.73 -1.73"]}, "curves_in_HSE06": {"columns": "x | Q in u½Å | the cell's energy in eV above its own minimum, of Mg_Al–Mg_Al(-1) | of Mg_Al–Mg_Al(-2). Brackets mark a point that the curve leaves out, as one charge's electrons are changing their state there or before it, and a dash one that wasn't obtained.", "points": ["-1.69 | -2.53 | 2.604 | 7.264", "-1.25 | -1.87 | 1.403 | 5.125", "-0.83 | -1.24 | 0.606 | 3.421", "-0.42 | -0.62 | 0.150 | 2.086", "0.00 | 0.00 | 0.000 | 1.061", "0.25 | 0.37 | 0.052 | 0.604", "0.50 | 0.75 | 0.197 | 0.272", "0.75 | 1.12 | 0.398 | 0.069", "1.00 | 1.49 | (0.572) | 0.000", "1.36 | 2.03 | (0.806) | 0.148", "1.72 | 2.56 | (1.280) | 0.612", "2.07 | 3.09 | – | 1.417", "2.43 | 3.62 | – | 2.624"]}, "host_crystal": {"primitive_cell_Å": ["-4.7596 0.0000 0.0000", "2.3798 -4.1219 0.0000", "-2.3798 1.3740 4.3321"], "supercell_matrix": [[-2, -3, -1], [0, 2, -1], [3, 0, -1]], "nearest_image_Å": 12.7, "means_over_directions_in_r²SCAN": {"optical_permittivity": 3.1, "static_permittivity": 10.1, "mean_longitudinal_optical_phonon_meV": 108}, "masses_of_one_band_and_valley_in_HSE06": {"electron": {"density_of_states": 0.38, "harmonic_mean": 0.38}, "hole": {"density_of_states": 2.1, "harmonic_mean": 0.9}}}, "notes_on_the_results": {"notes_with_values_in_HSE06_unless_they_name_another_method": ["This Mg_Al–Mg_Al(-2) lies 0.03 eV above the lowest that was found at that charge. The level between the two charges' lowest states is at 1.31 eV from the valence band's edge.", "In the search for starts this pair at -2 lay above its separated parts at every Fermi level, so there it isn't bound, and would last only while they can't move.", "In HISS the carrier changes its orbital on the defect between the minima. The curves keep to one orbital, so barriers beyond that change are less sure."]}, "run_times": ["HSE06 relaxation and search for lower electronic states in our DFT code, 3 runs (190 atoms): 20 to 24 s each on one H100.", "HSE06 in our DFT code: both charges' relaxations, the points of both curves, and the searches for lower electronic states (190 atoms): 164 s on one H100.", "HSE06 relaxation of the perfect supercell, and band edges in the primitive cell, in our DFT code (190 atoms): 22 s on one H200.", "HSE06 electron–phonon couplings with the band edges in our DFT code (190 atoms): 105 s on one H100.", "DD-r²SCAN in our DFT code: both charges' relaxations, the points of both curves, and the searches for lower electronic states (190 atoms): 203 s on one H100.", "DD-r²SCAN relaxation of the perfect supercell, and band edges in the primitive cell, in our DFT code (190 atoms): 14 s on one H200.", "HISS in our DFT code: both charges' relaxations, the points of both curves, and the searches for lower electronic states (190 atoms): 273 s on one H100.", "HISS relaxation of the perfect supercell, and band edges in the primitive cell, in our DFT code (190 atoms): 28 s on one H200.", "r²SCAN in our DFT code: both charges' relaxations, the points of both curves, and the searches for lower electronic states (190 atoms): 708 s on 32 vCPUs (AMD EPYC 9755).", "r²SCAN relaxation of the perfect supercell, and band edges in the primitive cell, in our DFT code (190 atoms): 12 s on 32 vCPUs (AMD EPYC)."]}